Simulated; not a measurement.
{"film": "amorphous In–Zn oxide (In:Zn = 1:1)", "defect": "one added H", "method": "Plane-wave PAW DFT in VASP 6.6.1, with the potentials In_d, Ga_d_GW, Zn, O and H, at 450 eV, in a periodic amorphous cell of about 72 metal atoms, made self-consistent at the one k-point (¼, ¼, ¼). Each run begins with a rough one in PBEsol, which in a charged cell gives a BRMIX warning, as it starts from neutral atoms. Every run is a single point at a structure that r²SCAN relaxed in our DFT code, in a cell that a learned potential had quenched. A defect's structure is a minimum from a search about one site. It needn't be the lowest there, nor its charge the stable one. The cell has one defect for about 100 O, and a uniform background cancels any charge. Its O are matched to the perfect film's by the least movement, which also names any vacant site, and a distance from the defect is from the nearest of that site and its H. r²SCAN and LAK are meta-GGAs, and HSE06 is a screened hybrid. A shift is a core electron's binding energy, as XPS sees it, less its element's mean in the perfect cell. An initial-state shift has no hole, and is that of the depth of r²SCAN's 1s level, for the metals too. A shift with the hole comes from the cost in total energy of taking an electron from one atom's O 1s, In 3d, Ga 2p or Zn 2p shell and out of the cell, while the valence electrons relax, without spin, and the atoms and the other core electrons are held. That cost less the 1s level's depth is set against its mean over eight O, or two atoms of that metal, drawn at random from the perfect cell, and the difference is added to the initial-state shift. A defect's cell is aligned with the perfect one on the levels of the half of the atoms that lie furthest from the defect. The atoms described are any hydroxyl's O, the nearest metal to any H on metal and, where electrons are trapped, the nearby metal or pair of metals whose spheres gain most s electrons in r²SCAN. Beside an H, those must also match the metals that hold the electrons in our DFT code. If that leaves no O or no metal, the most changed one is added, which is that within 4 Å whose 1s level the defect moves most, up or down. In, Ga and Zn count as bonded to O within 2.65, 2.35 and 2.5 Å, and to H within 2.45, 2.2 and 2.25, and H to O within 1.3.", "film's_making": "The film is modelled by 7 cubic, periodic and stoichiometric cells of 162 atoms, with no surface and no hydrogen of their own. A learned potential cooled each from a melt, at 10 K/ps from 1,900 to 700 K, at no pressure. 5 more of this film's cells were dropped for beginning to crystallise. r²SCAN relaxed the cells to zero pressure, though a cube keeps a shear stress of about 1 GPa, and aged them: it put a vacancy (neutral, and +2) or a proton at each O, or a hydride beside each metal atom, relaxed, undid that and relaxed again, and kept any form that was over 0.04 eV lower with no O–O or metal–metal bond. A wider search can still find lower ones. A sputtered or ALD film isn't made so, and its structure may differ.", "known_errors": "An initial-state shift can have the wrong sign beside a defect: in our first 450 or so defects, r²SCAN's hole added 0.4 to 1.0 eV at a hydroxyl, and took 0.3 to 1.0 eV from a metal with trapped electrons, 0.2 ± 0.1 from a hydride's metal and 0.1 ± 0.2 from an O beside a vacancy. Beside a charged defect that was alone, with no free carriers, the shifts would be roughly 0.2 eV higher for each positive charge and lower for each negative one, which can be 100% of them, and that isn't added. The few drawn atoms leave the zero of the shifts with a hole unsure by about 0.04 eV, or 8% of a shift of 0.5 eV. In five defects' cells, a cutoff of 600 eV or four k-points moved r²SCAN's shifts by at most 0.01 eV, or 2% of their mean size. Between gases, such shifts were within about 5% of those of PySCF with all electrons, though each metal had only two or three gases. No larger cell was tried, and no second code has repeated a film.", "lab_check": "Against hydroxyls' measured O 1s shifts in eight crystalline hydroxides and oxyhydroxides, r²SCAN's were 14% (0.16 eV) off on average, mostly too small, which passes our bar of 25%. LAK's and HSE06's were 12% off. In amorphous InGaZnO₄, ZnGa₂O₄ and ZnAl₂O₄, seven separations of O 1s from a metal's line, less the same in that metal's own oxide, were 92% (0.23 eV) off in r²SCAN, which misses that bar, though the sources themselves scatter by 0.1 to 0.3 eV. The shifts of metal–metal bonds in GaSe and InSe had the right sign and were 33% too small, but are too few for a test. No shift at a vacancy or a hydride was checked.", "series": "XPS shifts: added H atoms in amorphous In–Zn oxide (In:Zn = 1:1)", "cell": {"name": "cell 4, site 139", "atoms_with_no_defect": "In36 Zn36 O90", "side_Å": 12.76, "film's_density_g/cm³": 6.32}, "charge": "−1", "hydrogen_is": "H on metal", "atoms_within_4_Å_of_the_defect_or_described_below,_by_their_numbers_in_this_cell,_xyz_in_Å": "H 162: 0.00 0.00 0.00; Zn 55: -1.44 0.79 0.38; In 15: 1.09 -1.15 -0.92; O 139: 0.79 1.53 1.75; Zn 47: 1.28 -0.42 2.05; O 141: 1.06 -2.04 1.09; O 108: -2.33 -0.09 -1.05; O 79: 2.29 0.90 -0.89; In 25: 0.99 2.57 -0.13; O 85: -1.10 2.49 -0.62; O 93: -0.82 -2.18 -1.75; O 90: 0.84 -0.36 -2.94; O 121: -2.05 0.70 2.22; Zn 56: -0.66 -2.96 1.40; In 17: -1.42 -0.45 -3.09; In 18: -2.78 -2.20 -0.95; O 103: -2.49 -2.41 1.28; O 111: 1.90 -2.97 -1.51; O 100: 0.21 -0.74 3.77; Zn 70: -0.75 2.73 -2.66; In 23: -0.59 1.20 3.70", "about_this_form": ["This form came from a search for H on metal, which usually isn't the lowest at this charge: in r²SCAN a hydroxyl beside a metal–metal bond is often lower."], "atoms": [{"line": "O 1s of atom 141", "is": "the most changed O within 4 Å", "neighbours_(and_how_many_O_each_metal_has)": "Zn at 1.91 Å (4 O), Zn at 1.97 Å (4 O), Zn at 2.07 Å (4 O), In at 2.20 Å (5 O)", "from_the_defect_Å": 2.55, "in_the_perfect_film": "Zn at 1.88 Å (4 O), Zn at 2.02 Å (4 O), In at 2.06 Å (5 O), Zn at 2.25 Å (5 O)", "moved_from_there_Å": 1.39, "initial-state_shift_in_r²SCAN_eV": -0.17, "of_which_the_change_from_the_perfect_film_eV": -0.59, "shift_with_the_hole_eV": {"r²SCAN": -0.15, "LAK": -0.19, "HSE06": -0.18}}, {"line": "Zn 2p of atom 55", "is": "the nearest metal to an H on metal", "neighbours": "O at 1.90, 1.95 and 2.00 Å; H at 1.69 Å; nearest metal In at 3.06 Å", "from_the_defect_Å": 1.69, "in_the_perfect_film": "O at 1.91, 1.95, 2.07, 2.25 and 2.50 Å; nearest metal In at 3.09 Å", "moved_from_there_Å": 0.23, "initial-state_shift_in_r²SCAN_eV": 0.21, "of_which_the_change_from_the_perfect_film_eV": 0.13, "shift_with_the_hole_eV": {"r²SCAN": -0.13, "LAK": -0.2, "HSE06": -0.15}}], "other_atoms_within_4_Å": {"columns": "the atom (and its neighbours), its distance from the defect in Å, its initial-state shift in r²SCAN, and the change in that from the perfect film, in eV", "rows": ["In 15 (5 O and 1 H, was 5 O) 1.84 0.09 -0.22", "O 139 (In2Zn2, was In2Zn3) 2.45 0.10 0.01", "Zn 47 (4 O) 2.46 -0.02 -0.23", "O 108 (In3Zn) 2.55 -0.65 -0.14", "O 79 (In3Zn) 2.62 0.06 -0.40", "In 25 (6 O) 2.76 0.18 0.06", "O 85 (In2Zn2) 2.80 -0.04 0.03", "O 93 (In4) 2.92 -0.32 -0.07", "O 90 (In4) 3.08 0.30 -0.28", "O 121 (In2Zn2) 3.10 0.26 0.07", "Zn 56 (4 O) 3.34 -0.17 -0.11", "In 17 (6 O) 3.43 -0.01 -0.04", "In 18 (6 O) 3.67 -0.29 -0.02", "O 103 (InZn3) 3.69 0.26 0.12", "O 111 (In3) 3.84 -0.44 -0.40", "O 100 (In2Zn2) 3.85 -0.21 0.07", "Zn 70 (4 O) 3.88 0.20 0.00", "In 23 (6 O) 3.93 -0.29 0.05"]}, "initial-state_shifts_in_r²SCAN_of_the_cell's_90_O": {"mean_change_from_the_perfect_film_of_the_11_within_4_Å_eV": -0.14, "greatest_eV": {"here": 0.68, "at_the_same_sites_in_the_perfect_film": 0.66}, "number_over_+0.8_eV": {"here": 0, "at_the_same_sites_in_the_perfect_film": 0}}, "rough_addition_to_the_shifts_beside_the_defect_if_it_were_alone,_with_no_background_or_free_carriers,_as_a_point_charge_in_the_film's_calculated_static_permittivity_eV": -0.18, "mean_seconds_for_one_hole_on_16_vCPUs,_with_the_last_two_starting_from_r²SCAN's_orbitals": {"the start in PBEsol": 224, "r²SCAN": 569, "LAK": 537, "HSE06": 2381}, "run_times": ["r²SCAN ground state, with core levels and field gradients, in VASP, 2 runs (162 to 163 atoms): 439 to 717 s each on 16 vCPUs (Intel Xeon).", "single points with a core hole in r²SCAN, then LAK, then HSE06, in VASP, 2 runs (163 atoms): 3,350 to 4,078 s each on 16 vCPUs (AMD EPYC).", "LAK ground state, with core levels and field gradients, in VASP (163 atoms): 1,337 s on 16 vCPUs (AMD EPYC).", "HSE06 ground state, with core levels and field gradients, in VASP (163 atoms): 3,166 s on 16 vCPUs (Intel Xeon)."]}